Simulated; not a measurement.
{"reaction": "[Y(H₂O)₈]³⁺ + HPO₄²⁻ ⇌ [Y(HPO₄)(H₂O)₇]⁺ + H₂O", "what": "Binding of HPO₄²⁻, to give Y(III) with 1 × phosphate, at a net charge of +1", "ligand": {"name": "phosphate", "as_a_neutral_molecule": "H₃PO₄", "SMILES_without_its_movable_protons,_and_with_its_donors_numbered": "[O-:1]P([O-:2])([O-:3])=[O:4]"}, "about": "An equilibrium in water at 25 °C and infinite dilution, of the sort that decides what wet etches, cleans and polishes dissolve and keep in solution. A complex here has one central atom, and is given in its lowest form found, with whatever number of bound waters that has. Ions and ligands are crossed to fill series, so many of these species would really precipitate, polymerise or react further, or form too slowly to be seen, and none of that is considered.", "series": ["Binding of HPO₄²⁻, to give M(III) with 1 × phosphate, at a net charge of +1", "Binding of L, with a charge of −2, to give Y(III) with 1 × L, at a net charge of +1", "Binding of HPO₄²⁻, to give Y(III) with n × phosphate, at a net charge of +3 − 2n"], "method": {"solvent": "There are two models of the water, both inside a continuum. The fuller one gives each solute 12 explicit outer waters, beyond any that are bound to its centre. The other has no outer waters. The continuum has no hydrogen bonds, and hydrates small or highly charged ions too weakly, so without outer waters a reaction that neutralises charge is often too favourable by many powers of ten.", "structures": "The learned potential OrbMol-v2, with a cheap continuum and corrections from DFT, searched the number of bound waters, the donors, the protons' places, the shape and the conformation. The lowest forms were then relaxed in B3LYP-D4 by PySCF, in C-PCM water with SMD's radii, with def2-SVP on H to F, def2-TZVP on heavier atoms (less the main groups' f functions), and diffuse functions on N, chalcogens and halogens. They were ranked by their free energy in ωB97M-V, the main method, less 8 kJ/mol for each bound water, which is our estimate of its gain from outer waters. The lowest was given outer waters, as were any close second and any likely form with one or two more bound waters, which may last only among outer ones. The lowest of those was then taken, by that method and the potential's vibrations, or by DFT's own where those were in doubt. It's used in every method. The model with no outer waters uses the form from which that cluster was begun, which needn't be its own lowest. Except under its clusters, a species is described below as it is with no outer waters.", "outer_waters": "The learned potential searched about 250 arrangements of the outer waters on that form, and B3LYP-D4 relaxed the whole of the likeliest cluster in which the solute keeps its protons and ligands. Its vibrations are from one-sided differences of DFT's forces, less the potential's estimate of their anharmonic error. A solute X has the chemical potential of X(H₂O)₁₂, less that of (H₂O)₁₂ at a twelfth of the liquid's concentration. One minimum so stands for the liquid's many arrangements. Bound waters may come off as it relaxes, which leaves more than 12 outer ones, and those further ones are subtracted at water's own chemical potential. The solute's conformation isn't searched again among the waters, so it may keep an inner hydrogen bond that they would really open. A free ligand, or an ion with only water's ligands, usually has the mean of two or three independent searches. Any CCSD(T) value with outer waters is ωB97M-V's, plus what CCSD(T) changes in the reaction without them, in which each proton is for this counted as H₃O⁺ less H₂O. There is none if a species has another form among the waters.", "free_energies": "All methods share the terms for nuclear motion: a rigid rotor with B3LYP-D4's unscaled harmonic vibrations, from differences of its forces, with Grimme's free-rotor entropy for modes under about 100 cm⁻¹. Small imaginary wavenumbers, which waters' nearly free turns often give, count as real. The terms include the spin's multiplicity and the symmetry number, which for a complex and its clusters is that of its donors on the nearest ideal polyhedron, halved if it's chiral and its ligand isn't. A linear complex has the whole molecule's, if that is larger. Other forms, conformers and orbital degeneracy aren't counted. Solutes are at 1 mol/L, and water is the pure liquid.", "energies": "Final energies are single points by PySCF, in the def2-TZVPD basis with density fitting, in SMD's continuum of water at 25 °C, with SMD18's radii for Br and I and at least 2 Å for each metal. Elements past Kr have def2's scalar-relativistic core potentials, and there is no other relativity, no spin–orbit coupling and no counterpoise correction. The second continuum is C-PCM, with 1.2 times the van der Waals radii (1.32 Å for H, and at least 2.4 Å for metals) and no surface tensions. The values in a vacuum are on the same structures. There most ions with two or more negative charges don't bind their last electrons, which only the basis holds in.", "water": "With outer waters, a water molecule's chemical potential is the step from (H₂O)₁₂ to (H₂O)₁₃, by the means of about 16 searches of each. Without them, it's that of one molecule in the continuum, at 55.34 mol/L.", "properties": "Charges, spins and Wiberg's bond orders are of ωB97M-V's orbitals in SMD, in intrinsic atomic orbitals that are built on the free atoms' Hartree–Fock orbitals. The frontier levels are that calculation's too, where the lowest empty one is often a diffuse state, and the dipole is about the centre of mass.", "tests": "Of 464 species that were searched again with twice the starts, 13 came out over 14 kJ/mol lower with outer waters, which is 2.5 powers of ten in a constant, and 13 as much higher. The largest fall was 25 kJ/mol. Of 925 searches of outer waters on ions that had several, 1 ended over 25 kJ/mol above their middle one, or the lower of two. Such a stray is left out, but wouldn't be noticed in a complex with a ligand, which nearly always has only one. In 189 reactions with no outer waters, ωB97M-V/def2-QZVPPD was 2.9 kJ/mol from the main method on average (4.2% of their free energies' mean size). In 189 reactions with no outer waters, ωB97M-V by Psi4 was 0.9 kJ/mol from the main method on average (1.3% of their free energies' mean size).", "runs": "The runs below include those on rival forms, whose warnings needn't apply to the forms that are used."}, "results": [{"model": "with 12 outer waters", "equation": "[Y(H₂O)₈]³⁺ + HPO₄²⁻ ⇌ [Y(HPO₄)(H₂O)₇]⁺ + H₂O", "known_error": "Against 553 binding constants that were measured, or follow from measured constants, ωB97M-V's values with 12 outer waters were 2.5 powers of ten off on average (50% of their mean size), with a mean error of +1.8. The other methods' average misses were: PBE0-D3(BJ) 3.3, r²SCAN-D4 2.9, CCSD(T) 2.5 (on 131). Between like-charged cases that differ only in the ion or the ligand, the 2741 changes were off by 67% of their measured mean size, and 92% of the 1754 of a power of ten or more had the right sign. Within one oxidation state, the 2708 changes were off by 67% of their measured mean size, and 92% of the 1736 of a power of ten or more had the right sign. The check of ωB97M-V, whose marks were 2 powers of ten, 50% and 85%, was missed. For the 270 with a ligand that we class, like this one, as binding by one donor, the mean error was +0.3, with a standard deviation of 1.9. For the 22 with this case's charges, the mean error was +1.6, with a standard deviation of 1.7. For the 5 with this ion, the mean error was +0.7, with a standard deviation of 1.1. For the 30 with this ligand, the mean error was −0.5, with a standard deviation of 2.0.", "scatter": "Independent searches of one solute's outer waters scatter by about 6 kJ/mol, which here is a standard deviation of about 1.4 in the value.", "log₁₀ K of binding": {"ωB97M-V": 7.7, "PBE0-D3(BJ)": 9.3, "r²SCAN-D4": 8.6}, "agreement": "The 3 methods agree in sign, and span 1.6, or 21% of ωB97M-V's value. They share the structures and the model of the water, whose errors aren't in that spread."}, {"model": "with no outer waters", "equation": "[Y(H₂O)₈]³⁺ + HPO₄²⁻ ⇌ [Y(HPO₄)(H₂O)₈]⁺", "known_error": "Against 553 binding constants that were measured, or follow from measured constants, ωB97M-V's values with no outer waters were 9.3 powers of ten off on average (185% of their mean size), with a mean error of +9.3. The other methods' average misses were: PBE0-D3(BJ) 10.0, r²SCAN-D4 10.1, LC-ωPBE-D3(BJ) 10.4, CCSD(T) 9.1 (on 188). Between like-charged cases that differ only in the ion or the ligand, the 2741 changes were off by 121% of their measured mean size, and 93% of the 1754 of a power of ten or more had the right sign. Within one oxidation state, the 2708 changes were off by 120% of their measured mean size, and 93% of the 1736 of a power of ten or more had the right sign. The check of ωB97M-V, whose marks were 2 powers of ten, 50% and 85%, was missed. For the 270 with a ligand that we class, like this one, as binding by one donor, the mean error was +6.9, with a standard deviation of 5.1. For the 22 with this case's charges, the mean error was +14.4, with a standard deviation of 6.3. For the 5 with this ion, the mean error was +8.9, with a standard deviation of 4.3. For the 30 with this ligand, the mean error was +6.5, with a standard deviation of 3.8.", "log₁₀ K of binding": {"ωB97M-V": 12.7, "PBE0-D3(BJ)": 12.6, "r²SCAN-D4": 14.3, "LC-ωPBE-D3(BJ)": 11.6}, "agreement": "The 4 methods agree in sign, and span 2.7, or 21% of ωB97M-V's value. They share the structures and the model of the water, whose errors aren't in that spread.", "in_another_continuum": {"ωB97M-V in C-PCM": 26.7}}], "free_energy's_parts_kJ_per_mol": {"ωB97M-V energy in a vacuum": -2465.0, "ωB97M-V SMD solvation": 2318.8, "B3LYP-D4 nuclear motion, with spin and symmetry": 73.6, "total with no outer waters": -72.5, "ωB97M-V change to the model with outer waters": 28.4, "total with 12 outer waters": -44.1}, "species": [{"species": "[Y(H₂O)₈]³⁺", "spin": "singlet", "coordination_number": 8, "shape": "square antiprismatic", "bonds_to_the_centre": [{"donor": "H₂O", "B3LYP-D4_lengths_Å": [2.389, 2.391, 2.397, 2.399, 2.399, 2.401, 2.405, 2.406], "ωB97M-V_bond_orders": [0.32, 0.32, 0.32, 0.32, 0.32, 0.32, 0.31, 0.31]}], "ωB97M-V_charges_e": {"Y": 1.52, "H₂O, on average": 0.18}, "most_positive_proton": {"on": "O", "ωB97M-V_charge_e": 0.436, "B3LYP-D4_bond_length_Å": 0.971}, "ωB97M-V_levels_eV": {"highest filled": -12.444, "lowest empty": 0.208}, "ωB97M-V_dipole_D": 4.04, "ωB97M-V_SMD_solvation_energy_kJ_per_mol": -1834.4, "B3LYP-D4_zero_point_energy_kJ_per_mol": 503.0, "symmetry_number": 8, "searched": {"relaxations by the learned potential": 264, "constitutions ranked by DFT": 12, "forms that DFT began to relax": 6}, "other_forms": [{"form": "[Y(H₂O)₉]³⁺", "spin": "singlet", "shape": "tricapped trigonal prismatic", "donors": {"H₂O": 9}, "free_energy_above_it_with_no_outer_waters_kJ_per_mol": {"ωB97M-V": 13.3, "PBE0-D3(BJ)": 19.5, "r²SCAN-D4": 11.7, "LC-ωPBE-D3(BJ)": 20.9}}], "forms_compared_with_outer_waters": {"about": "Each is from its own search, and as DFT left it. Their free energies are by ωB97M-V and the learned potential's vibrations, and are unsure by about 10 kJ/mol. ", "forms": [{"form": "[Y(H₂O)₈]³⁺", "spin": "singlet", "shape": "square antiprismatic", "donors": {"H₂O": 8}, "free_energy_kJ_per_mol": 0}, {"form": "[Y(H₂O)₉]³⁺", "spin": "singlet", "shape": "tricapped trigonal prismatic", "donors": {"H₂O": 9}, "free_energy_kJ_per_mol": 8}]}, "its_clusters_with_outer_waters": [{"hydrogen_bonds_given_to_the_outer_waters": 13, "hydrogen_bonds_taken_from_them": 3, "ωB97M-V_charge_on_them_e": 0.74, "B3LYP-D4_bonds_to_the_centre_Å": {"H₂O": [2.378, 2.38, 2.394, 2.396, 2.405, 2.412, 2.413, 2.464]}, "ωB97M-V_chemical_potential_less_that_with_no_outer_waters_kJ_per_mol": -17.4}, {"hydrogen_bonds_given_to_the_outer_waters": 15, "hydrogen_bonds_taken_from_them": 4, "ωB97M-V_charge_on_them_e": 0.79, "B3LYP-D4_bonds_to_the_centre_Å": {"H₂O": [2.383, 2.395, 2.408, 2.412, 2.413, 2.431, 2.438, 2.44]}, "ωB97M-V_chemical_potential_less_that_with_no_outer_waters_kJ_per_mol": -18.0}]}, {"species": "HPO₄²⁻", "spin": "singlet", "the_ligands'_movable_protons_are_on": {"phosphoryl O": 1}, "most_positive_proton": {"on": "O", "ωB97M-V_charge_e": 0.405, "B3LYP-D4_bond_length_Å": 0.97}, "ωB97M-V_most_negative_donor's_charge_e": -1.22, "ωB97M-V_levels_eV": {"highest filled": -8.876, "lowest empty": 1.12}, "ωB97M-V_dipole_D": 5.08, "ωB97M-V_SMD_solvation_energy_kJ_per_mol": -1017.7, "B3LYP-D4_zero_point_energy_kJ_per_mol": 65.9, "symmetry_number": 1, "searched": {"relaxations by the learned potential": 176, "constitutions ranked by DFT": 1, "forms that DFT began to relax": 3}, "its_clusters_with_outer_waters": [{"hydrogen_bonds_given_to_the_outer_waters": 1, "hydrogen_bonds_taken_from_them": 10, "ωB97M-V_charge_on_them_e": -0.66, "ωB97M-V_chemical_potential_less_that_with_no_outer_waters_kJ_per_mol": -61.8}, {"hydrogen_bonds_given_to_the_outer_waters": 1, "hydrogen_bonds_taken_from_them": 8, "ωB97M-V_charge_on_them_e": -0.56, "ωB97M-V_chemical_potential_less_that_with_no_outer_waters_kJ_per_mol": -60.8}, {"hydrogen_bonds_given_to_the_outer_waters": 1, "hydrogen_bonds_taken_from_them": 10, "ωB97M-V_charge_on_them_e": -0.68, "ωB97M-V_chemical_potential_less_that_with_no_outer_waters_kJ_per_mol": -68.3}]}, {"species": "[Y(HPO₄)(H₂O)₈]⁺", "spin": "singlet", "coordination_number": 9, "shape": "capped square antiprismatic", "bonds_to_the_centre": [{"donor": "phosphoryl O of HPO₄", "B3LYP-D4_lengths_Å": [2.269], "ωB97M-V_bond_orders": [0.48]}, {"donor": "H₂O", "B3LYP-D4_lengths_Å": [2.438, 2.447, 2.448, 2.449, 2.456, 2.487, 2.53, 2.584], "ωB97M-V_bond_orders": [0.29, 0.3, 0.28, 0.29, 0.28, 0.27, 0.25, 0.23]}], "ωB97M-V_charges_e": {"Y": 1.41, "HPO₄": -1.47, "H₂O, on average": 0.13}, "the_ligands'_movable_protons_are_on": {"phosphoryl O": 1}, "most_positive_proton": {"on": "O", "ωB97M-V_charge_e": 0.429, "B3LYP-D4_bond_length_Å": 0.97}, "ωB97M-V_levels_eV": {"highest filled": -9.814, "lowest empty": 0.398}, "ωB97M-V_dipole_D": 26.4, "ωB97M-V_SMD_solvation_energy_kJ_per_mol": -533.3, "B3LYP-D4_zero_point_energy_kJ_per_mol": 587.6, "symmetry_number": 1, "searched": {"relaxations by the learned potential": 220, "constitutions ranked by DFT": 32, "forms that DFT began to relax": 9}, "other_forms": [{"form": "[Y(HPO₄)(H₂O)₇]⁺", "spin": "singlet", "shape": "square antiprismatic", "donors": {"phosphoryl O of HPO₄": 1, "H₂O": 7}, "the_ligands'_movable_protons_are_on": {"phosphoryl O": 1}, "free_energy_above_it_with_no_outer_waters_kJ_per_mol": {"ωB97M-V": -7.6, "PBE0-D3(BJ)": -13.4, "r²SCAN-D4": -6.0, "LC-ωPBE-D3(BJ)": -14.4}}, {"form": "[Y(HPO₄)(H₂O)₆]⁺", "spin": "singlet", "shape": "capped trigonal prismatic", "donors": {"phosphoryl O of HPO₄": 1, "H₂O": 6}, "the_ligands'_movable_protons_are_on": {"phosphoryl O": 1}, "free_energy_above_it_with_no_outer_waters_kJ_per_mol": {"ωB97M-V": -4.4, "PBE0-D3(BJ)": -17.0, "r²SCAN-D4": -1.4, "LC-ωPBE-D3(BJ)": -17.7}}], "B3LYP-D4_harmonic_wavenumbers_cm⁻¹": "23 62 72 78 89 99 100 114 118 128 130 133 147 156 162 165 167 185 191 194 201 206 210 220 222 233 241 250 250 267 269 276 288 321 323 328 348 375 388 395 409 411 424 461 472 479 487 493 512 521 526 546 562 586 778 813 896 938 966 1005 1038 1106 1549 1555 1556 1558 1567 1604 1608 1618 3193 3346 3403 3730 3755 3756 3757 3762 3768 3803 3811 3814 3822 3835 3836 3838 3841", "B3LYP-D4_atoms_Å": "Y 0.000 0.000 0.000; O 0.911 -1.826 -0.993; P 0.439 -2.495 -2.301; O 1.181 -3.937 -2.404; O -1.044 -2.839 -2.202; O 0.830 -1.651 -3.501; O -1.974 0.487 1.363; O 0.818 0.758 -2.271; O 0.554 1.617 1.806; O 0.609 -1.203 2.031; O 2.428 0.266 0.183; O -1.800 -0.251 -1.638; O -1.420 -2.111 0.450; O -0.614 2.306 -0.581; H 2.132 -3.863 -2.584; H -2.835 0.444 0.917; H -1.950 1.350 1.804; H 1.708 1.140 -2.239; H 0.897 -0.062 -2.835; H 1.222 1.347 2.455; H 0.824 2.499 1.504; H 0.146 -2.056 1.969; H 1.550 -1.417 2.135; H 2.908 -0.143 -0.555; H 2.783 1.166 0.261; H -1.729 0.344 -2.401; H -1.748 -1.169 -2.007; H -2.357 -1.981 0.663; H -1.406 -2.582 -0.418; H -1.435 2.673 -0.217; H -0.665 2.430 -1.542", "forms_compared_with_outer_waters": {"about": "Each is from its own search, and as DFT left it. Their free energies are by ωB97M-V and the learned potential's vibrations, and are unsure by about 10 kJ/mol. ", "forms": [{"form": "[Y(HPO₄)(H₂O)₇]⁺", "spin": "singlet", "shape": "dodecahedral", "donors": {"phosphoryl O of HPO₄": 1, "H₂O": 7}, "the_ligands'_movable_protons_are_on": {"phosphoryl O": 1}, "free_energy_kJ_per_mol": 0}, {"form": "[Y(HPO₄)(H₂O)₇]⁺", "spin": "singlet", "shape": "square antiprismatic", "donors": {"phosphoryl O of HPO₄": 1, "H₂O": 7}, "the_ligands'_movable_protons_are_on": {"phosphoryl O": 1}, "free_energy_kJ_per_mol": 3}]}, "its_clusters_with_outer_waters": [{"its_form_in_this_cluster": {"form": "[Y(HPO₄)(H₂O)₇]⁺", "spin": "singlet", "shape": "dodecahedral", "donors": {"phosphoryl O of HPO₄": 1, "H₂O": 7}, "the_ligands'_movable_protons_are_on": {"phosphoryl O": 1}}, "hydrogen_bonds_given_to_the_outer_waters": 9, "hydrogen_bonds_taken_from_them": 8, "ωB97M-V_charge_on_them_e": 0.15, "B3LYP-D4_bonds_to_the_centre_Å": {"phosphoryl O of HPO₄": [2.322], "H₂O": [2.375, 2.376, 2.402, 2.427, 2.436, 2.439, 2.495]}, "ωB97M-V_chemical_potential_less_that_with_no_outer_waters_kJ_per_mol": -53.0}], "the_first_cluster's_B3LYP-D4_atoms_Å": "Y 0.000 0.000 0.000; O 0.945 -1.573 -1.422; P 1.086 -1.625 -2.956; O 1.678 -3.065 -3.341; O -0.284 -1.553 -3.624; O 2.065 -0.540 -3.410; O -1.803 0.499 1.463; O 1.889 0.971 -1.192; O 0.926 1.605 1.586; O 1.236 -1.201 1.673; O 4.074 -0.353 0.010; O -1.572 -0.016 -1.849; O -1.179 -2.040 0.312; O -0.564 2.363 -0.570; H 2.610 -3.239 -2.984; H -2.731 0.176 1.313; H -1.874 1.391 1.834; H 1.973 1.932 -1.277; H 2.020 0.573 -2.097; H 1.814 1.407 1.966; H 0.982 2.490 1.194; H 1.698 -1.978 1.278; H 1.941 -0.702 2.141; H 3.760 -1.268 0.113; H 3.302 0.124 -0.370; H -1.675 0.859 -2.291; H -1.196 -0.604 -2.561; H -1.815 -2.271 1.031; H -1.457 -2.533 -0.499; H -1.313 2.720 -0.069; H -0.795 2.502 -1.517; O -0.650 0.719 -5.187; H -0.558 -0.121 -4.677; H 0.271 0.902 -5.484; O 2.087 0.863 -5.696; H 2.138 0.335 -4.855; H 2.524 1.704 -5.492; O -3.976 -1.340 -1.534; H -3.173 -0.788 -1.684; H -3.622 -2.245 -1.593; O 4.726 -0.850 -2.760; H 3.791 -0.704 -3.046; H 4.715 -0.587 -1.818; O -4.246 -0.562 1.033; H -5.077 -0.090 1.187; H -4.255 -0.863 0.084; O 4.045 -3.476 -2.278; H 3.719 -3.414 -1.355; H 4.436 -2.585 -2.457; O -1.382 2.369 -3.204; H -2.180 2.848 -3.476; H -1.090 1.838 -3.999; O -1.855 -3.356 -2.017; H -1.229 -4.115 -1.978; H -1.428 -2.754 -2.665; O -3.020 -2.691 2.237; H -2.722 -2.473 3.133; H -3.606 -1.945 1.971; O 2.508 -3.078 0.102; H 2.153 -3.969 0.245; H 1.885 -2.633 -0.537; O 3.242 0.519 2.475; H 3.851 0.612 3.222; H 3.776 0.259 1.686; O 0.267 -5.178 -2.062; H 0.661 -5.247 -1.179; H 0.806 -4.495 -2.518"}], "run_times": ["a search by a learned potential (OrbMol-v2, with a cheap continuum), with single points by B3LYP-D4 in C-PCM water in PySCF, 3 runs (3 to 31 atoms): 18 to 387 s each on 8 vCPUs (AMD EPYC).", "relaxation of the likeliest forms by B3LYP-D4 in C-PCM water, in PySCF (28 atoms): 905 s on 8 vCPUs (AMD EPYC).", "a search by a learned potential (OrbMol-v2, with a cheap continuum), with single points and forces by B3LYP-D4 in C-PCM water in PySCF (31 atoms): 241 s on 8 vCPUs (Intel Xeon).", "relaxation of the likeliest forms by B3LYP-D4 in C-PCM water, in PySCF, 2 runs (3 to 6 atoms): 17 to 89 s each on 4 vCPUs (AMD EPYC, Intel Xeon).", "vibrations by B3LYP-D4 in C-PCM water, in PySCF, 2 runs (3 to 6 atoms): 5 to 32 s each on 4 vCPUs (AMD EPYC).", "def2-TZVPD single points in PySCF, in four functionals in SMD water, and in ωB97M-V also in C-PCM and a vacuum, 8 runs (3 to 28 atoms): 11 to 1,297 s each on 4 vCPUs (AMD EPYC, Intel Xeon).", "vibrations by B3LYP-D4 in C-PCM water, in PySCF, 4 runs (25 to 28 atoms): 688 to 1,545 s each on 16 vCPUs (AMD EPYC).", "a search of outer waters by a learned potential (OrbMol-v2, with a cheap continuum), 9 runs (42 to 67 atoms): 477 to 1,417 s each on 32 vCPUs (AMD EPYC, Intel Xeon).", "relaxation with outer waters by B3LYP-D4 in C-PCM water, in PySCF, 7 runs (42 to 64 atoms): 444 to 1,132 s each on 16 vCPUs (AMD EPYC).", "def2-TZVPD single points in PySCF, in three functionals in SMD water, 6 runs (61 to 67 atoms): 962 to 1,879 s each on 32 vCPUs (AMD EPYC, Intel Xeon).", "vibrations with outer waters by B3LYP-D4 in C-PCM water, in PySCF, 13 runs (42 to 67 atoms): 1,220 to 7,270 s each on 32 vCPUs (AMD EPYC, Intel Xeon).", "def2-TZVPD single points in PySCF, in three functionals in SMD water, 3 runs (42 atoms): 458 to 508 s each on 16 vCPUs (AMD EPYC).", "a search by a learned potential (OrbMol-v2, with a cheap continuum), with single points and forces by B3LYP-D4 in C-PCM water in PySCF (31 atoms): 1,114 s on 16 vCPUs (AMD EPYC).", "relaxation of the likeliest forms by B3LYP-D4 in C-PCM water, in PySCF (31 atoms): 1,419 s on 16 vCPUs (AMD EPYC).", "def2-TZVPD single points in PySCF, in four functionals in SMD water, and in ωB97M-V also in C-PCM and a vacuum, 2 runs (28 to 31 atoms): 605 to 755 s each on 8 vCPUs (AMD EPYC).", "vibrations by B3LYP-D4 in C-PCM water, in PySCF (31 atoms): 1,261 s on 32 vCPUs (Intel Xeon).", "relaxation with outer waters by B3LYP-D4 in C-PCM water, in PySCF, 2 runs (64 to 67 atoms): 751 to 2,177 s each on 32 vCPUs (AMD EPYC)."]}